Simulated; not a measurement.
{"formula": "CaCe(BO3)2", "space_group": "R-3", "property": "refractive index and optical absorption", "method": {"name": "r²SCAN by independent particles, moved to HSE06's gap, without excitons, local fields, phonons or spin–orbit coupling", "program": "dft", "known_error": "In our tests on 54 crystals with direct gaps over 1.2 eV, it missed the refractive index measured below the gap by 3% on average, while Abbe numbers were about a quarter too high, and absorption near the edge was often only half the measured."}, "notes": ["Local fields, which are strong in a molecule or a molecular ion, would lower the index most along its bonds, and can halve the birefringence. r²SCAN misplaces the f levels of Ce, so the transitions from or to them are unreliable.", "The onsets share the error of HSE06's gap. In our three tests on gaps that end in an empty f level, HSE06 without spin–orbit coupling lay 0 to 1.1 eV above the measured optical gap.", "Coordinates of k are in the reciprocal axes of the conventional cell.", "The remaining notes are on the crystal's structure and ground state.", "The gap in r²SCAN is typically 20 to 30% too narrow, by our tests."], "caution": "Some of these results are doubtful; see the notes after them.", "values": {"refractive_index_at_long_wavelengths": 1.86, "electronic_permittivity": 3.46, "refractive_index_at_589_nm": 1.92, "refractive_index_at_589_nm_by_polarisation": {"across c": 1.96, "along c": 1.84}, "birefringence_at_long_wavelengths": 0.103, "birefringence_at_589_nm": 0.12, "abbe_number": 19, "onset_of_direct_absorption_at_1_per_μm_eV": 3.67, "onset_above_band_gap_eV": 0.02, "onset_of_direct_absorption_at_10_per_μm_eV": 3.97, "direct_absorption_at_589_nm_per_μm": 0, "efficiency_of_an_ideal_solar_cell_0.5_μm_thick_by_direct_absorption_percent": 0.7}, "structure": {"cell": {"a": 5.027, "c": 16.92}, "sites": [["Ca", "3a", 0, 0, 0], ["Ce", "3b", 0, 0, 0.5], ["B", "6c", 0, 0, 0.248], ["O", "18f", 0.0094, 0.2786, 0.2476]], "relaxed_in": "r²SCAN", "starting_structure": "a calculated one from the Alexandria database"}, "ground_state": {"method": "r²SCAN", "program": "dft", "energy_above_hull_meV_per_atom": 55, "magnetic_order": "none"}, "notes_on_the_results": {"notes": ["Every transition is moved up by 1.61 eV, which makes the least direct gap 3.65 eV, as in HSE06. That is also its band gap, to within 0.02 eV.", "The transition across r²SCAN's least direct gap, at the zone-boundary point k = (0, 0.5, 1), is forbidden or nearly so: its Kane energy 2|p|²/m is under 0.01 eV. No transition at that point up to 3.0 eV higher has a mean Kane energy of 1 eV.", "Some polarisation reaches 1 per μm at 3.66 eV, and at 3.80 eV all of them do, a spread of 0.14 eV. By axis, it is first reached at 3.66 eV across c and 3.80 eV along c.", "Up to 11 eV, the mean ε₂, smoothed by 0.1 eV, has peaks of 4.1 at 4.4 eV, 2.2 at 5.5 eV and 4.0 at 9.8 eV.", "Spin–orbit coupling, which is left out, narrows the band gap by 0.08 eV, and may move the onsets by as much."]}, "run_times": {"this_property": ["HSE06 single point with band energies (10 atoms, 81 k-points, bands at 4 k-points): 24 s on 16 vCPUs (AMD EPYC).", "r²SCAN single point with independent-particle optics (10 atoms, 196 k-points, 78 bands, k·p interpolation between the k-points): 47 s on 4 vCPUs (Intel Xeon).", "r²SCAN single point with independent-particle optics (10 atoms, 196 k-points, 1 k-point for the optics, 32 empty bands): 20 s on 4 vCPUs (Intel Xeon).", "Together these used 11 vCPU-minutes."]}}